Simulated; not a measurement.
{"formula": "MnGaBrCl4", "space_group": "C2/m", "property": "Bader charges", "method": {"name": "r²SCAN+U+rVV10 (U = 1.7 eV on Mn), with Bader's analysis of the density", "program": "our DFT code", "known_error": "In our tests on over 100 crystals, our DFT code's and VASP's mean charges of an element differed by 0.01 e in the median, and by about 0.3 e at most, in perchlorates, where our DFT code's match a calculation with all the electrons."}, "notes": ["Sites are numbered by element in the order of the structure's list, and are given only where an element's atoms differ by 0.05 e or more.", "A Bader charge is not an oxidation state: in a salt it's usually smaller, and in an alloy it also counts how the atoms share the space.", "Our own script averages the atoms' charges, and gives any maximum of the density on a bond between two like atoms of a non-metal or metalloid to those atoms.", "The remaining notes are on the crystal's structure and ground state.", "In our tests on five chlorides and bromides, the gap in r²SCAN with a U was up to 1.5 eV too narrow.", "r²SCAN+U+rVV10 can choose the wrong magnetic order, or give one to a crystal that really has none."], "caution": "The crystal's structure or ground state is in some doubt; see the notes after the results.", "structure": {"cell": {"a": 12.105, "b": 7.089, "c": 10.352, "beta": 116.9}, "sites": [["Mn", "4i", 0.0418, 0, 0.1837], ["Ga", "4i", 0.3879, 0, 0.6503], ["Br", "4i", 0.1674, 0, 0.0458], ["Cl", "4i", 0.301, 0, 0.7885], ["Cl", "4i", 0.2733, 0, 0.4158], ["Cl", "8j", -0.0154, 0.2557, 0.3045]], "relaxed_in": "r²SCAN+U+rVV10 (U = 1.7 eV on Mn)", "starting_structure": "a calculated one from the Alexandria database"}, "values": {"mean_charges_e": {"Mn": 1.39, "Ga": 1.65, "Br": -0.62, "Cl": -0.61}, "charges_of_unlike_sites_e": {"Cl1": -0.57, "Cl2": -0.63, "Cl3": -0.61}, "mean_basin_volumes_Å3": {"Mn": 13.4, "Ga": 10.9, "Br": 38.8, "Cl": 31.9}}, "ground_state": {"method": "r²SCAN+U+rVV10", "program": "our DFT code", "energy_above_hull_meV_per_atom": 54, "magnetic_order": "antiferromagnetic"}, "notes_on_the_results": {"notes": ["The basins leave out 4% of the cell, where the density is under 0.001 electrons per bohr³.", "The remaining notes are on the crystal's structure and ground state.", "The crystal's relaxation moved far from the starting structure."]}, "run_times": {"this_property": ["Our DFT code, r²SCAN+U+rVV10 single point with Bader charges (14 atoms, 96 k-points, spin-polarised): 64 s on 16 vCPUs (Intel Xeon)."]}}